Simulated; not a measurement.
{"formula": "BaCeAgSe2S", "space_group": "Cmcm", "property": "effective masses", "method": {"name": "r²SCAN+rVV10 without spin–orbit coupling or phonons, as the bare bands' conductivity masses, averaged over each edge's carriers at 300 K", "program": "The DFT code and BoltzTraP2 26.3.1", "known_error": "We have no test on magnets or on bands as narrow as its holes', whose masses depend strongly on the functional, and whose real carriers often hop as small polarons."}, "notes": ["A carrier's mass is the harmonic mean over directions.", "The distance to the next band is the least at one k-point, among the states within 0.1 eV of the edge.", "Spin–orbit coupling splits a degenerate valence top, and can make the holes' density-of-states mass lighter.", "The moments are held in their order, which a real crystal may have lost at 300 K. Another order, even of nearly the same energy, can halve or double a heavy mass.", "Values are capped at 50 mₑ. A heavier mass is only rough, and the interpolation's noise can make it far too light.", "The remaining notes are on the crystal's structure and ground state.", "r²SCAN leaves the 4f electron of trivalent Ce at the Fermi level, which can make an insulator a metal. A partly filled 4f shell has several states in r²SCAN, and a calculation can end in one that is up to 0.1 eV per atom above the lowest.", "Beside the open 4f shell of trivalent Ce, Eu or Yb, the gap in r²SCAN+rVV10 usually opens at the 4f levels, and was 4 to 8 times too narrow in our tests on five oxides.", "r²SCAN+rVV10 can choose the wrong magnetic order, or give one to a crystal that really has none."], "caution": "Some of these results are doubtful; see the notes after them.", "values": {"electron_mass_mₑ": 0.87, "electron_masses_by_direction_mₑ": {"along a": 0.67, "along b": 0.84, "along c": 1.3}, "electron_density_of_states_mass_mₑ": 0.85, "effective_density_of_conduction_states_at_300_K_per_cm3": 2e+19, "distance_to_the_next_conduction_band_of_its_spin_eV": 0.19, "hole_mass_mₑ": "over 50", "hole_masses_by_direction_mₑ": {"along a": 40, "along b": "over 50", "along c": "over 50"}, "hole_density_of_states_mass_mₑ": 25, "effective_density_of_valence_states_at_300_K_per_cm3": 3.1e+21, "distance_to_the_next_valence_band_of_its_spin_eV": 0.0}, "structure": {"cell": {"a": 4.325, "b": 14.008, "c": 10.699}, "sites": [["Ag", "4c", 0, 0.4727, 0.25], ["Ba", "4c", 0, 0.7398, 0.25], ["Ce", "4a", 0, 0, 0], ["Se", "8f", 0, 0.3576, 0.0565], ["S", "4c", 0, 0.0746, 0.25]], "relaxed_in": "r²SCAN+rVV10", "starting_structure": "a calculated one from the Open Quantum Materials Database"}, "ground_state": {"method": "r²SCAN+rVV10", "program": "dft", "energy_above_hull_meV_per_atom": 0, "magnetic_order": "antiferromagnetic", "kind_of_order_is_decided_in_this_method": false}, "notes_on_the_results": {"notes": ["Holes: 40.5 mₑ along a, 1800 along b and 2400 along c, with a harmonic mean of 120. Their density-of-states mass, with all bands and valleys, is 25.0 mₑ. Two bands of one spin meet at the edge, to within 5 meV.", "HSE06 puts a band edge in another valley, so the masses may differ from these.", "The gap of these bands, 0.69 eV, is well under HSE06's, 2.33, so their edges may be other states than the real ones, or have other shapes.", "The conduction band may be cerium's 4f, which r²SCAN misplaces.", "The magnetic cell is twice as large as the crystal's primitive cell. That folds the bands, so the next band can be the same one, brought from another wavevector.", "The remaining notes are on the crystal's structure and ground state.", "The magnetic order is undecided, since the states that were compared may fill their orbitals differently."]}, "run_times": {"this_property": ["r²SCAN+rVV10 single point with band energies, 6 runs (24 atoms, 72 k-points, spin-polarised): from 2.2 min (bands at 24 k-points) to 6.7 min (bands at 320 k-points) on 16 vCPUs, summing to 25 min.", "BoltzTraP2, band interpolation and Boltzmann transport (24 atoms, 16 bands, 222 irreducible k-points): 9 s on 4 vCPUs (AMD EPYC).", "Together these used 6.7 vCPU-hours."]}}